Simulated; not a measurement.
{"formula": "SrCuTeF", "space_group": "P4/nmm", "property": "refractive index and optical absorption", "method": {"name": "r²SCAN by independent particles, moved to HSE06's gap, without excitons, local fields, phonons or spin–orbit coupling", "program": "dft", "known_error": "In our tests on 54 crystals with direct gaps over 1.2 eV, it missed the refractive index measured below the gap by 3% on average, while Abbe numbers were about a quarter too high, and absorption near the edge was often only half the measured."}, "notes": ["If p, d or f levels of Te form a band edge, spin–orbit coupling mixes them, which can brighten a weak or forbidden transition, though not one that parity forbids, and can shrink the spread between polarisations.", "The onsets share the error of HSE06's gap. In our tests on 80 compounds of Cu or Ag, HSE06 missed the measured gap by 0.35 eV on average, and was usually too narrow.", "The remaining notes are on the crystal's structure and ground state.", "r²SCAN puts Cu's and Ag's filled d levels too high, so such a compound's gap is typically 0.6 to 1.1 eV too narrow, and can close.", "With spin–orbit coupling a gap in r²SCAN is usually too narrow, so it needn't be nearer the real one than the gap without."], "caution": "Some of these results are doubtful; see the notes after them.", "structure": {"origin_choice": 2, "cell": {"a": 4.24, "c": 9.206}, "sites": [["Sr", "2c", 0.25, 0.25, 0.3542], ["Cu", "2a", 0.75, 0.25, 0], ["Te", "2c", 0.25, 0.25, 0.8261], ["F", "2b", 0.75, 0.25, 0.5]], "relaxed_in": "r²SCAN", "starting_structure": "a calculated one from the Materials Project"}, "values": {"refractive_index_at_long_wavelengths": 2.45, "electronic_permittivity": 6.02, "refractive_index_at_589_nm": 2.63, "refractive_index_at_589_nm_by_polarisation": {"across c": 2.7, "along c": 2.49}, "birefringence_at_long_wavelengths": 0.139, "birefringence_at_589_nm": 0.203, "abbe_number": null, "onset_of_direct_absorption_at_1_per_μm_eV": 2.92, "onset_above_band_gap_eV": 0.38, "onset_of_direct_absorption_at_10_per_μm_eV": 3.43, "direct_absorption_at_589_nm_per_μm": 0, "efficiency_of_an_ideal_solar_cell_0.5_μm_thick_by_direct_absorption_percent": 5.5}, "ground_state": {"method": "r²SCAN", "program": "dft", "energy_above_hull_meV_per_atom": 11, "magnetic_order": "none"}, "notes_on_the_results": {"notes": ["Every transition is moved up by 0.70 eV, which makes the least direct gap 2.54 eV, as in HSE06. That is also its band gap.", "The transition across r²SCAN's least direct gap, at Γ, is forbidden or nearly so: its Kane energy 2|p|²/m is under 0.01 eV. The first transition at that point whose mean Kane energy is 1 eV or more lies 0.35 eV higher.", "Direct absorption that is under 1 per μm, but can still matter in a thick piece, begins at the least direct gap of 2.54 eV.", "Some polarisation reaches 1 per μm at 2.91 eV, and at 3.61 eV all of them do, a spread of 0.70 eV. By axis, it is first reached at 2.91 eV across c and 3.61 eV along c.", "Up to 10 eV, the mean ε₂, smoothed, has peaks of 11 at 4.5 eV, 13 at 5.0 eV and 11 at 7.1 eV.", "The mean index rises by 0.1647 from 656 to 486 nm, for an Abbe number of 9.9, which doesn't count, since the crystal absorbs at or near those wavelengths.", "Sunlight (AM1.5G) offers 5.7 mA/cm² above the band gap of 2.54 eV, of which a film 500 nm thick on a mirror, with no reflection at its front, absorbs 2.7. With only the radiative loss of a perfect absorber with that gap, a film's efficiency would be 5.5%.", "Spin–orbit coupling, which is left out, narrows the least direct gap by 0.21 eV, and may move the onsets by as much."]}, "run_times": {"this_property": ["HSE06 single point (8 atoms, 64 k-points): 19 s on 16 vCPUs (Intel Xeon).", "r²SCAN single point with independent-particle optics, 2 runs (8 atoms, 100 k-points): 11 s (1 k-point for the optics, 24 empty bands) and 2.2 min (43 empty bands) on 4 vCPUs (Intel Xeon).", "Together these used 14 vCPU-minutes."]}}